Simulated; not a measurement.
{"step": "Ru(PhEt)(chd)* → Ru(cyclo[C(CHCH3)CHCHCHCHCH])(chd)* + H*", "covered_by": "PhEt*, 2 in the cell, or 1.3 a nm²", "abbreviations": {"PhEt": "ethylbenzene, C8H10", "chd": "1,3-cyclohexadiene, C6H8"}, "face": "Ru(0001)", "about": "Part of a network of reactions for the thermal atomic layer deposition of Ru on itself. The slab was cut from the crystal at rev-vdW-DF2's lattice (a = 2.711, c = 4.276 Å), and is 6.4 Å thick, with its lowest 50% of atoms held. In rev-vdW-DF2's tests of this slab with Cl, CO and an adatom, a finer k-mesh than the energies' moved an energy of adsorption by up to 0.01 eV (0.5%), a wider cell (where the site was the same) by 0.01 eV (0.6%), and more held layers by 0.07 eV (3.3%), where the percentages are of those energies' mean size.", "method": "Plane-wave PAW DFT in our DFT code. rev-vdW-DF2 made the structures and vibrations, from starts that learned potentials proposed, and r²SCAN+rVV10, optB88-vdW and RPBE are single points on those structures. optB88-vdW is close kin to rev-vdW-DF2, so their agreement shows little. RPBE has no dispersion, so it binds large fragments too weakly, to the slab and to each other. A star marks what is adsorbed. Energies are electronic, with no zero-point energy unless they say so. PET-MAD ran with D3 dispersion. The slab is Ru100, with its lowest 50 atoms held, in a cell of 1.59 nm² by 27.5 Å, with a dipole correction. Its k-mesh is 2×2 shifted for structures and 3×3 shifted for energies, which are extrapolated from a Gaussian smearing of 0.2 eV. Each energy had a search for lower electronic states. rev-vdW-DF2's also tested for a magnet, and the other methods have spin only where it found one. In a bond or a structure the slab's atoms are marked (s) and the layer's (l), and z is from the slab's highest atom under the layer alone. Atoms count as bonded within 1.22 times the sum of their covalent radii plus 0.1 Å, and hollows of different stacking aren't told apart. Wavenumbers are with the slab held still, so by the reduced mass the stretch of a bond to one of its atoms is too low, by up to about half where that atom is much the lighter. The layer is held still too, so the stretch of a heavy atom's bond to one of its light atoms can be several times too low. The layer's copies are spectators, and whatever the equation names is added to them. Every structure has that same count, which stay whole on the slab but are arranged anew, and its energy is taken against the layer alone, as its own search arranged it, which needn't be the lowest way. What is added can squeeze the spectators into the rest of a small cell, which can cost more than on a wide face at this coverage. Only a metal atom that is added, bare or in a complex, may bond to spectators, and not if one of its ligands is their like. Any other bond to one counts as another species, and so as another step. Whether such a layer would form, or last at a process's temperature, isn't tested here. Each reactant and product is at its lowest found, in a cell of its own with the whole layer. But Ru(PhEt)(chd)* was sought by landing the free molecule, so a lower form may lie behind a barrier. A path may pass through such a form, and the values still count from the given one.", "the_layer_alone_in_rev-vdW-DF2": {"copies_by_their_bonds": {"C to 1 Ru (×5)": 2}}, "search": "The learned potential PET-MAD began 18 scans and 40 guesses with the bonds half made, tried tops in 112 further arrangements of the spectators, and refined the lowest. DFT tried 3 of its lowest paths, and a lower one may exist. Moves between sites, of the spectators too, are taken to be faster than the step.", "known_errors": ["Against 15 barriers of small molecules on Ru, Rh, Ir and NiAl, derived from measurements (three are those of functionals that match molecular beams, one of them RPBE), the mean absolute error was 0.41 eV (46% of the mean size) in rev-vdW-DF2, 0.50 (55%) in r²SCAN+rVV10, 0.35 (39%) in optB88-vdW and 0.16 (18%) in RPBE. On average rev-vdW-DF2 put the 7 from the gas 0.56 eV (77%) too low, the 5 splittings on the surface 0.29 eV (31%) too low and the 3 recombinations 0.28 eV (22%) too high. In rev-vdW-DF2, 29 differences between them of over 0.2 eV (0.87 on average) were 58% off, and 86% had the right sign. So rev-vdW-DF2 missed our pass mark (0.2 eV and 25%, with differences under 50% off and 85% right in sign). RPBE met it. Trends between faces are barely tested. No measured case had a halogen, a precursor or a large ligand, or was on Mo or a silicide.", "In all 26 whole reactions that were checked against tabulated enthalpies (of metal halides, carbonyls and RuO₄), all four methods put the way from the gaseous precursor to the film too far uphill, by a mean 1.6 to 1.9 eV a molecule (47% to 57% of the mean size). Their spread doesn't show this error, and how it's shared among the steps is unknown.", "That check is of clean faces. Among spectators only two values were checked, water's binding among O on Ru and CO's barrier to burning among O on Rh (with 0.44 of a layer, against the measured 0.5), and the mean absolute error was 0.18 eV (20% of the mean size) in rev-vdW-DF2, 0.33 (37%) in r²SCAN+rVV10, 0.18 (21%) in optB88-vdW and 0.27 (30%) in RPBE. These are too few for a pass.", "A lower arrangement may exist. A fragment that is no step's reactant has seldom had such a start.", "Of 161 random states and tops on covered faces, a search twice as long from another seed found one lower by over 0.1 eV for 29 (18%), by 1.12 eV at most, and only a higher one for 25. It found one for 1 of the 2 that had none.", "In 14 random cases with no spin in the narrower cells, VASP's r²SCAN+rVV10 gave the saddles' heights over their two ends within 0.008 eV of this program's on average (1.0% of their mean size), and 0.04 eV at worst."], "outcome": "The top is a saddle that was converged on DFT's forces, with a negative curvature along its mode. DFT relaxations from its two sides gave the structures before and after it. Those could stop at 0.05 eV/Å, so either may be a shelf and no true minimum.", "top_above_the_reactants_eV": {"covered": {"rev-vdW-DF2": 0.36, "r²SCAN+rVV10": 0.33, "optB88-vdW": 0.49, "RPBE": 1.06, "range": "0.73 eV, 130% of their mean size (0.16 eV without RPBE)"}, "clean": {"rev-vdW-DF2": 0.29, "r²SCAN+rVV10": 0.29, "optB88-vdW": 0.37, "RPBE": 0.45}}, "top_above_the_free_molecule_eV": {"covered": {"rev-vdW-DF2": -0.9, "r²SCAN+rVV10": -1.28, "optB88-vdW": -0.89, "RPBE": 2.21, "range": "3.49 eV, 264% of their mean size (0.39 eV without RPBE)", "signs": "differ, but only by RPBE's"}, "clean": {"rev-vdW-DF2": -1.66, "r²SCAN+rVV10": -2.1, "optB88-vdW": -1.48, "RPBE": 0.84}}, "rise_of_the_top_from_the_clean_face_eV": {"rev-vdW-DF2": 0.76, "r²SCAN+rVV10": 0.83, "optB88-vdW": 0.59, "RPBE": 1.37, "range": "0.78 eV, 88% of their mean size (0.24 eV without RPBE)", "signs": "agree"}, "rates": {"about": "By transition-state theory, at kT/h over the highest in free energy of the top and the two sides, with no tunnelling, diffusion or count of equivalent paths. Where two fragments meet, a constant is per site, and is to be multiplied by both coverages. The adsorbate's atoms vibrate harmonically on a rigid slab, with imaginary modes and those under 50 cm⁻¹ raised to that, which understates the entropy of what is loosely bound. They leave out the layer's own vibrations and the entropy of its arrangements. The products apart have no energy here, so no rise to them is counted.", "°C": [200, 300, 400], "forward": {"rev-vdW-DF2_zero_point_change_to_the_top_eV": -0.15, "rev-vdW-DF2_prefactor_over_the_top_at_300_°C_per_s": "6.2e+12", "log10_rate_constant_per_s": {"rev-vdW-DF2": [10.5, 10.9, 11.3], "r²SCAN+rVV10": [10.7, 11.2, 11.5], "optB88-vdW": [9.0, 9.8, 10.3], "RPBE": [3.0, 4.7, 6.0], "range": [7.7, 6.5, 5.5], "range_without_RPBE": [1.7, 1.4, 1.2]}}, "from_the_gas": {"about": "Of an ideal gas that is trapped at every collision, and then either leaves or takes this step, on 15 sites a nm². It assumes a free way to where the path begins, which may be a ready hole in the layer, so the real chance may be orders of magnitude lower.", "collisions_per_site_and_s_at_10_Pa": [4800.0, 4300.0, 4000.0], "log10_chance_per_collision_if_the_way_in_is_free": {"rev-vdW-DF2": [0.0, 0.0, 0.0], "r²SCAN+rVV10": [0.0, 0.0, 0.0], "optB88-vdW": [0.0, 0.0, 0.0], "RPBE": [-27.0, -23.1, -20.3], "range": [27.0, 23.1, 20.3], "range_without_RPBE": [0.0, 0.0, 0.0]}}}, "in_rev-vdW-DF2": {"apart": {"Ru(PhEt)(chd)*": "C to 1 Ru (×5)", "H*": "H to 3 Ru"}, "along_the_path": {"before": {"eV_against_the_top_on_the_structures_mesh": -0.37, "parting_C6–H8_Å": 1.13, "bonded": "C to 1 Ru (×5)"}, "top": {"eV_against_the_top_on_the_structures_mesh": 0.0, "parting_C6–H8_Å": 1.46, "bonded": "C to 1 Ru (×4); H to 1 Ru"}, "after": {"eV_against_the_top_on_the_structures_mesh": -0.56, "parting_C6–H8_Å": 2.32, "bonded": "C to 1 Ru (×4); H to 3 Ru"}}, "at_the_top": {"bonds_to_the_slab_Å": {"C6–Ru(s)": [2.39], "H8–Ru(s)": [1.71], "C10–Ru(s)": [2.24], "C14–Ru(s)": [2.25], "C18–Ru(s)": [2.24]}, "own_bonds_Å": {"C2–C6": 1.52, "Ru1–C9": 2.32, "C6–C9": 1.47, "Ru1–C10": 2.33, "C9–C10": 1.46, "Ru1–C12": 2.27, "C10–C12": 1.45, "Ru1–C14": 2.27, "C12–C14": 1.46, "Ru1–C16": 2.27, "C14–C16": 1.46, "Ru1–C18": 2.31, "C9–C18": 1.47, "C16–C18": 1.46, "Ru1–C20": 2.13, "Ru1–C22": 2.12, "C20–C22": 1.43, "Ru1–C24": 2.14, "C22–C24": 1.44, "C24–C26": 1.52, "C26–C29": 1.54, "Ru1–C32": 2.15, "C20–C32": 1.44, "C29–C32": 1.52}, "bader_charge_e": -0.4, "bader_charges_e": {"Ru1": 0.6, "C2": 0.03, "C6": -0.07, "C9": -0.07, "C10": -0.16, "C12": -0.15, "C14": -0.18, "C16": -0.15, "C18": -0.17, "C20": -0.11, "C22": -0.11, "C24": -0.1, "C26": 0.06, "C29": 0.06, "C32": -0.1}, "work_function_eV": {"the_layer_alone": 3.92, "with_it": 3.54}, "wavenumbers_cm-1": "847i 36 43 55 72 77 88 98 129 150 152 176 212 229 242 258 268 288 365 383 391 410 434 443 455 485 511 524 546 557 567 612 696 719 758 772 783 806 822 826 830 837 856 878 891 908 935 938 950 979 993 1006 1008 1037 1047 1073 1082 1091 1106 1120 1159 1164 1219 1237 1237 1285 1294 1296 1306 1331 1347 1351 1366 1377 1399 1406 1410 1421 1430 1434 1448 1744 2888 2902 2907 2934 2949 2963 2972 2996 3001 3010 3017 3032 3050 3051 3065 3104 3115", "to_the_nearest_spectators_Å": ["H11–H(l) 2.10", "H15–H(l) 2.26"], "structure_Å": "Ru1 0.00 0.00 3.96; C2 -2.60 2.80 3.22; H3 -3.61 3.21 3.33; H4 -2.18 2.62 4.22; H5 -2.00 3.57 2.71; C6 -2.64 1.50 2.43; H7 -3.38 0.80 2.85; H8 -3.59 1.91 1.40; C9 -1.36 0.80 2.26; C10 -0.10 1.52 2.19; H11 -0.09 2.56 2.50; C12 1.16 0.79 2.18; H13 2.09 1.34 2.37; C14 1.21 -0.66 2.16; H15 2.12 -1.18 2.47; C16 -0.06 -1.38 2.16; H17 -0.06 -2.46 2.35; C18 -1.33 -0.67 2.19; H19 -2.22 -1.22 2.50; C20 -0.15 0.97 5.85; H21 -0.55 1.99 5.94; C22 -1.01 -0.17 5.82; H23 -2.09 -0.08 5.89; C24 -0.32 -1.41 5.54; H25 -0.95 -2.28 5.32; C26 0.99 -1.72 6.24; H27 1.46 -2.58 5.75; H28 0.78 -2.04 7.28; C29 1.92 -0.50 6.22; H30 2.25 -0.23 7.25; H31 2.84 -0.72 5.66; C32 1.23 0.69 5.58; H33 1.88 1.56 5.40; Ru(s) -2.63 1.55 0.03; Ru(s) 0.13 1.58 -0.04; Ru(s) 1.46 -0.82 -0.06; Ru(s) -1.28 -0.85 -0.04; H(l) 1.66 3.70 2.25; H(l) 2.70 -3.36 2.32"}}, "notes": ["In RPBE the reactant lies above the free molecule at this structure, so barriers and rates from that state mean little there."], "doubts": ["The barrier to getting through the layer from the gas has no estimate here, and may be what limits this step."], "run_times": ["a search for a fragment's layers with the learned potential PET-MAD (208 atoms): 3,954 s on 16 vCPUs (AMD EPYC).", "anneals by molecular dynamics, and relaxations with a learned potential, and not DFT (136 atoms): 114 s on one shared H100.", "relaxations with a learned potential, and not DFT (136 atoms): 2 s on one shared H100.", "rev-vdW-DF2 relaxation of a slab in our DFT code, 4 runs (136 atoms): 252 to 344 s each on 16 vCPUs (AMD EPYC).", "rev-vdW-DF2 single point on a slab in our DFT code, with a search for lower electronic states, 3 runs (136 atoms): 95 to 1,304 s each on 16 vCPUs (AMD EPYC).", "a search for a fragment's poses with the learned potential PET-MAD (133 atoms): 677 s on 16 vCPUs (AMD EPYC).", "a search for a step's saddles with the learned potential PET-MAD, 2 runs (133 to 169 atoms): 1,807 to 2,192 s each on 16 vCPUs (AMD EPYC, Intel Xeon).", "a search for a fragment's poses among spectators with the learned potential PET-MAD (169 atoms): 624 s on 16 vCPUs (AMD EPYC).", "rev-vdW-DF2 search for a saddle and its ends in our DFT code, with the learned potential PET-MAD choosing the steps (169 atoms): 3,568 s on 16 vCPUs (Intel Xeon).", "r²SCAN+rVV10 single point on a slab in our DFT code, with a search for lower electronic states, 2 runs (136 to 169 atoms): 548 to 851 s each on 16 vCPUs (AMD EPYC, Intel Xeon).", "optB88-vdW single point on a slab in our DFT code, with a search for lower electronic states, 2 runs (136 to 169 atoms): 172 to 215 s each on 16 vCPUs (AMD EPYC, Intel Xeon).", "RPBE single point on a slab in our DFT code, with a search for lower electronic states, 2 runs (136 to 169 atoms): 134 to 353 s each on 16 vCPUs (AMD EPYC, Intel Xeon).", "a run of our DFT code that needed more memory (169 atoms): 1,295 s on 16 vCPUs (Intel Xeon).", "rev-vdW-DF2 single point on a slab in our DFT code, with a search for lower electronic states (169 atoms): 1,667 s on 32 vCPUs (Intel Xeon).", "rev-vdW-DF2 force constants of an adsorbate by finite differences in our DFT code, 6 runs (169 atoms): 1,513 to 2,826 s each on 16 vCPUs (AMD EPYC, Intel Xeon)."]}